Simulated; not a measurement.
{"formula": "K3PmSm2Se6", "space_group": "C2/m", "property": "band gap", "method": {"name": "HSE06, without phonons or spin–orbit coupling", "program": "our DFT code", "known_error": "In our tests on six semiconductors with 4f electrons in the core, HSE06's gap was narrower than the measured one, mostly an edge of absorption, by 0.35 eV on average and by up to 0.6."}, "notes": ["HSE06's band edges were sought on its k-mesh, at points where the ground state's bands lie at or near their edges, and where its own levels pointed to a narrower gap. So a place that symmetry doesn't fix is usually taken from those bands, and is only rough.", "Real 4f levels can lie within the gap, and absorb light below it.", "Coordinates of k are in the reciprocal axes of the conventional cell.", "The remaining notes are on the crystal's structure and ground state.", "Pm and Sm are calculated as trivalent, with their 4f electrons held in the core, so those moments and levels are left out. Their PAW files are pslibrary's, regenerated with an added f projector that was set by agreement with VASP.", "Sm's empty 4f level may really lie below the conduction band, and narrow the gap."], "structure": {"cell": {"a": 7.385, "b": 12.789, "c": 7.955, "beta": 108.03}, "sites": [["K", "2a", 0, 0, 0], ["K", "4g", 0, 0.3336, 0], ["Pm", "2d", 0, 0.5, 0.5], ["Sm", "4h", 0, 0.1667, 0.5], ["Se", "4i", 0.2359, 0, 0.7121], ["Se", "8j", 0.2383, 0.3326, 0.7123]], "relaxed_in": "r²SCAN+rVV10", "starting_structure": "a calculated one from the Alexandria database"}, "values": {"band_gap_eV": 2.64, "gap_type": "indirect", "valence_top_at": "Γ", "conduction_bottom_at": "zone-boundary point k = (0, 1, 0)", "least_direct_gap_eV": 3.1, "least_direct_gap_at": "near k = (0, 0.84, 0)"}, "ground_state": {"method": "r²SCAN+rVV10", "program": "our DFT code", "energy_above_hull_meV_per_atom": 0, "band_gap_eV": 2.17, "magnetic_order_without_4f_moments": "none"}, "run_times": {"this_property": ["Our DFT code, HSE06 single point with band energies (12 atoms, 3×3×3 k-mesh, bands at 7 k-points): 3.2 min on 16 vCPUs (Intel Xeon)."]}}